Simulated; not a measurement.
{"material": "amorphous Ge₃₁Se₅₃Te₁₆", "nominal_atomic_percent": {"Ge": 31.0, "Se": 53.0, "Te": 16.0}, "how_its_cells_were_made": "A learned potential (a NEP) cooled 6 melts of about 100 atoms (starting temperature 1200 K) at 0.7 K/ps, under 0.3 GPa, and another, PET-MAD, annealed them. VASP, in r²SCAN+rVV10 without spin, then relaxed each glass's atoms and volume at 0 K. The melts were cooled under a load, which was chosen to bring six trial glasses near their measured densities. So fast a quench leaves more disorder than a real glass has, and the composition may really crystallise or unmix.", "cell": "Number 6 of 6. One cell's values scatter about the glass's.", "atoms_in_the_cell": {"Ge": 31, "Se": 53, "Te": 16}, "structure": {"method": "A learned potential's quench, last relaxed in r²SCAN+rVV10 by our DFT code.", "cubic_cell_side_angstrom": 14.584, "positions_angstrom": {"Ge": [[12.62, 1.19, 8.05], [9.57, 8.94, 0.08], [8.04, 3.65, 3.42], [8.01, 2.1, 6.87], [5.15, 10.72, 8.3], [13.12, 8.06, 14.18], [5.04, 2.6, 1.58], [11.48, 2.3, 1.68], [5.63, 11.05, 2.88], [4.98, 5.32, 4.48], [11.56, 13.4, 12.25], [4.56, 0.08, 8.47], [9.94, 2.15, 13.05], [3.76, 13.72, 0.49], [13.34, 11.87, 4.73], [0.63, 13.76, 13.15], [11.22, 3.56, 5.71], [2.54, 7.56, 8.67], [9.48, 8.88, 8.83], [3.4, 5.48, 14.58], [2.81, 4.45, 7.16], [3.53, 12.42, 5.95], [9.16, 11.28, 3.76], [1.05, 7.63, 12.33], [11.81, 9.54, 6.82], [6.92, 7.36, 14.16], [1.72, 6.04, 5.59], [12.17, 9.14, 2.92], [1.04, 1.58, 8.67], [6.97, 8.25, 10.59], [13.77, 10.94, 12.02]], "Se": [[0.9, 8.72, 10.28], [12.41, 7.14, 1.66], [8.46, 3.39, 11.73], [13.59, 6.36, 12.6], [13.83, 2.16, 1.78], [2.34, 2.15, 6.73], [7.63, 7.4, 8.45], [12.25, 1.45, 5.66], [11.41, 9.4, 13.17], [1.42, 13.96, 0.8], [7.43, 9.71, 13.95], [6.81, 8.98, 2.88], [4.64, 0.35, 2.34], [6.86, 6.33, 12.02], [2.98, 6.27, 12.35], [0.78, 7.74, 6.86], [12.15, 12.13, 10.42], [12.73, 5.27, 6.25], [5.05, 6.94, 0.99], [3.38, 7.05, 4.12], [13.73, 10.89, 6.89], [11.55, 8.1, 4.92], [4.01, 3.35, 3.57], [2.26, 5.1, 9.32], [14.11, 10.44, 2.96], [7.28, 5.8, 4.03], [9.42, 4.0, 7.16], [10.75, 3.79, 14.53], [10.48, 4.05, 3.38], [5.22, 14.05, 6.19], [10.45, 10.53, 1.8], [9.76, 10.72, 7.31], [0.68, 9.08, 14.23], [8.99, 6.75, 0.68], [2.01, 12.59, 4.1], [0.05, 13.84, 4.44], [14.39, 14.19, 8.19], [0.65, 1.4, 12.32], [4.02, 3.2, 14.1], [1.41, 12.09, 11.73], [13.13, 12.71, 13.94], [7.34, 3.21, 1.18], [11.85, 1.18, 12.0], [2.85, 11.68, 8.08], [8.8, 9.71, 10.94], [11.69, 8.0, 8.63], [13.79, 3.05, 9.0], [4.81, 0.05, 13.18], [5.12, 4.94, 6.79], [7.3, 1.79, 4.62], [4.39, 10.5, 4.85], [8.97, 14.55, 7.22], [9.37, 12.75, 12.94]], "Te": [[10.92, 12.8, 4.93], [7.96, 9.48, 5.14], [5.22, 12.11, 12.05], [8.3, 0.28, 13.92], [4.67, 9.46, 10.73], [14.26, 4.17, 0.19], [2.59, 1.06, 10.69], [7.43, 12.95, 2.81], [10.53, 0.04, 1.86], [1.37, 5.74, 1.67], [10.34, 0.65, 9.26], [7.32, 1.1, 11.13], [14.4, 4.8, 4.29], [6.4, 12.93, 9.66], [4.07, 11.13, 0.78], [6.13, 2.37, 8.68]]}}, "density": {"method": "The volume that VASP's r²SCAN+rVV10 gave after the learned potential's quench.", "known_error": "It was about 4% under the measured density in 32 chalcogenide glasses and films.", "g_per_cm3": 4.54}, "thermal_conductivity": {"method": "Calculated by the harmonic theory of Allen and Feldman, in r²SCAN+rVV10 without spin, by our plane-wave PAW DFT code. That relaxed the cell's atoms again at its volume, to 0.003 eV/Å, and found its force constants by perturbation theory, at 300 eV and Γ. They were interpolated to 4×4×4 wavevectors, with the long-ranged forces of the Born charges. A mode's diffusivity sums its couplings to the others by the heat flux, and we gave that sum's delta function a Gaussian's standard deviation of 0.37 meV, which is four spacings of the lower half of the modes. The modes have Bose–Einstein statistics, and the structure is frozen at every temperature. Anharmonicity, the long free paths of sound waves, any electrons' heat and a film's interfaces are left out.", "known_error": "It usually reads low, and it failed its check on changes. For about 35 chalcogenide glasses and films at room temperature, it gave a median of about 0.75 of the measured value, and 0.6 to 1.15 for eight in ten. Most bulk selenides read about 0.7, as did Ge₂Sb₂Te₅, the best-measured film, while one laboratory's films and two Te-rich glasses mostly read high. It followed the changes among bulk Ge–Ga–Se glasses, but among like tellurides it did worse than assuming none. Other temperatures are unchecked, and many such glasses soften or crystallise below 600 K.", "at_300_k_w_per_m_k": 0.158, "along_x_y_and_z_at_300_k_w_per_m_k": [0.19, 0.108, 0.177], "by_temperature_w_per_m_k": {"100 K": 0.141, "150 K": 0.151, "200 K": 0.155, "250 K": 0.157, "300 K": 0.158, "400 K": 0.16, "500 K": 0.16, "600 K": 0.161}}, "dielectric_response": {"method": "Perturbation theory in r²SCAN+rVV10 by our DFT code, on one shifted k-point, with the ions' part from the harmonic modes at Γ. One soft mode can dominate that part in a cell.", "known_error": "These weren't checked against measurements, and defect levels in a quenched cell's gap can inflate them. In 99 chalcogenide cells the electronic constant was a median 6% above that of a method in VASP, and the static one 9%.", "electronic_dielectric_constant": 8.76, "static_dielectric_constant": 13.8, "mean_born_charges_e": {"Ge": 2.4, "Se": -1.42, "Te": 0.05}}, "run_times": ["r²SCAN+rVV10 relaxation, perturbation theory with a field and Allen–Feldman sums in our DFT code (100 atoms): 1,131 s on 16 vCPUs (AMD EPYC)."]}